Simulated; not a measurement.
{"formula": "Ag5(PO4)Se", "space_group": "P4/nmm", "property": "point defect", "of": {"defect": "Se on O's site"}, "method": {"name": "DD-RSH-CAM supercell at one k-point, with the atoms held where r²SCAN left them after a search in PBEsol, and corrected for its size", "program": "VASP 6.6.1, with our DFT code for the band gap and the permittivities, and pydefect 0.10.1 for the correction"}, "notes": ["Charges from +2 to −2 were calculated, in a supercell of 66 atoms whose images lie 9.7 Å apart. There, at one mean-value k-point, away from Γ, VASP relaxed 14 defect structures with PBEsol, and then, with r²SCAN, the best at each charge that the defect held. A relaxation stops, often at its first step in the second functional, once it is predicted to gain under 4 meV more in the first or 8 meV in the second, and that gain is counted. One that runs out of steps may have up to 50 meV left. The size correction (after Kumagai and Oba) uses a static permittivity of 10.4 to 15.1 by axis.", "An electron that might trap itself beside it wasn't sought. Only the nearest neighbours are listed, so longer bonds may be left out.", "In our tests on nine oxides of Zn, Cd or main-group metals, DD-RSH-CAM's gap was always wider than the measured one, by 0.7 eV on average. So this gap may be too wide, and levels may lie nearer one edge or both than is given.", "The remaining notes are on the crystal's structure and ground state.", "r²SCAN puts Cu's and Ag's filled d levels too high, so such a compound's gap is typically 0.8 to 1.5 eV too narrow, and can close."], "structure": {"origin_choice": 2, "cell": {"a": 6.872, "c": 7.29}, "sites": [["Ag", "2c", 0.25, 0.25, 0.0308], ["Ag", "8j", 0.032, 0.032, 0.3053], ["P", "2a", 0.75, 0.25, 0], ["O", "8i", 0.25, 0.5656, 0.8775], ["Se", "2c", 0.25, 0.25, 0.5082]], "relaxed_in": "r²SCAN", "starting_structure": "a calculated one from the Materials Project"}, "values": {"host_band_gap_eV": 1.86, "stable_charges": [0], "transition_levels": []}, "ground_state": {"method": "r²SCAN", "program": "our DFT code", "energy_above_hull_meV_per_atom": 0, "magnetic_order": "none"}, "notes_on_the_results": {"notes": ["VASP then ran DD-RSH-CAM on one of the defect's structures and on the perfect cell, with the atoms held. Those are the states that were stable in r²SCAN or might become so, and the hybrid hasn't tested any other charge. The valence-band top is the perfect cell's highest level, moved by r²SCAN's step from its k-point to the true top, and the gap of 1.9 eV is DD-RSH-CAM's by our DFT code. DD-RSH-CAM's share of exact exchange falls from 100% at short range to 16% at long range, which is the inverse of the crystal's electronic permittivity, and is half way between at 0.4 Å.", "The defect is neutral at every Fermi level, with no level found in the gap. No positive state was found to be stable in the gap. No negative state was found to be stable in the gap.", "Counting from the valence-band top, the study from r²SCAN's energies, in HSE06's gap of 1.4 eV, has no level in the gap.", "At a charge of 0, it has 1 P at 2.21 Å and 3 Ag at 2.50 to 2.54 Å, where O had 1 P at 1.55 Å and 3 Ag at 2.36 to 2.44 Å, and lies 0.3 Å off the site."], "on_the_method": {"known_error": "This sort of defect wasn't checked systematically, but donors' levels deeper than 0.1 eV were 0.4 eV from measured ones on average, and anion vacancies' 0.2 eV."}}, "run_times": {"this_property": ["Our DFT code, r²SCAN DFPT permittivity and Born charges with their ground state (22 atoms, 5×5×5 k-mesh, 8×8×8 k-mesh for the density and further k-points of its own for the field's response): 5.5 min on 16 vCPUs (Intel Xeon).", "Our DFT code, RPA@r²SCAN dielectric matrix at one q-point with its ground state (22 atoms, 2 k-points, 1,436 empty bands, 150 eV screening cutoff): 49 s on 16 vCPUs (Intel Xeon).", "Our DFT code, DD-RSH-CAM single point (22 atoms, 54 k-points): 3.3 min on 16 vCPUs (AMD EPYC).", "Our DFT code, DD-RSH-CAM's screened stand-in single point with band energies (22 atoms, 54 k-points, bands at 1 k-point): 3.7 min on 16 vCPUs (Intel Xeon).", "Our DFT code, r²SCAN single point (22 atoms, 36 k-points): 24 s on 4 vCPUs (Intel Xeon).", "Our DFT code, HSE06 single point with band energies (22 atoms, 54 k-points, bands at 1 k-point): 3.4 min on 16 vCPUs (Intel Xeon).", "Our DFT code, r²SCAN single point with band energies (22 atoms, 54 k-points, bands at 4 k-points): 37 s on 4 vCPUs (Intel Xeon).", "Our DFT code, r²SCAN DFPT Γ-point phonons, permittivity and Born charges with their ground state (22 atoms, 5×5×5 k-mesh, 8×8×8 k-mesh for the density and further k-points of its own for the field's response): 18 s on one H100 GPU.", "pydefect, finite-size charge corrections, 11 runs: 2 to 3 s each on 4 vCPUs (Intel Xeon), summing to 24 s.", "Its runs, timed or not, include those on the perfect crystal, and the semilocal search for the defect's structures."]}}